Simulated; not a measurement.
{"formula": "V2Rh2Pd", "space_group": "P4/mbm", "property": "magnetic ground state among collinear orders", "method": {"name": "r²SCAN", "program": "dft", "known_error": "On metals of V to Ni other than oxides and halides in our tests, it told rightly whether a magnet has a net moment or is an antiferromagnet in 82 of 96, made strong magnets' net moments 14% too large on average, and gave moments to 13 of 22 that have no magnetic order. Its competing phases and elements may have used any of our builds. Put on one zero, their energies agreed within 0.13 meV per atom in nine of ten, but about one magnetic run in fifty ended in another state."}, "notes": ["The moments are spins alone, and a site's is that within a sphere whose radius is about 0.4 of its atom's shortest bond.", "Plain r²SCAN's moments in the antiferromagnetic metals that we tested were about right where the measured ones are large, but 1 to 2 μB too high where those are about 2 μB or less. Plain r²SCAN also gives moments, small or large, to many metals that have no magnetic order."], "caution": "Some of these results are doubtful; see the notes after them.", "values": {"magnetic_order": "antiferromagnetic", "kind_of_order_is_decided_in_this_method": false, "net_moment_μB_per_formula_unit": 0.0, "site_moments_μB": {"V": [0.56, -0.56, 0.53, -0.53], "Rh": [0.1, -0.1, 0.0]}, "list_of_orders": [{"order": "spins opposed in none of the V–V pairs at 3.35 Å, all at 3.76 Å and none at 5.32 Å", "energy_meV_per_magnetic_atom": -5.8}, {"order": "spins opposed in all of the V–V pairs at 3.35 Å, half at 3.76 Å and all at 5.32 Å", "energy_meV_per_magnetic_atom": -4.0}, {"order": "spins opposed in all of the V–V pairs at 3.35 Å, half at 3.76 Å and none at 5.32 Å", "energy_meV_per_magnetic_atom": -3.8}, {"order": "spins opposed in half of the V–V pairs at 3.35 Å, half at 3.76 Å and half at 5.32 Å", "energy_meV_per_magnetic_atom": -3.1}, {"order": "the ground state's order (spins opposed in none of the V–V pairs at 3.35 Å, half at 3.76 Å and all at 5.32 Å)", "energy_meV_per_magnetic_atom": -2.6}, {"order": "parallel spins (0.1 μB on V)", "energy_meV_per_magnetic_atom": 0}]}, "structure": {"cell": {"a": 7.145, "c": 2.781}, "sites": [["V", "4g", 0.165, 0.665, 0], ["Rh", "4h", 0.3661, 0.8661, 0.5], ["Pd", "2b", 0, 0, 0.5]], "relaxed_in": "r²SCAN", "starting_structure": "a calculated one from the Alexandria database"}, "ground_state": {"method": "r²SCAN", "program": "dft", "energy_above_hull_meV_per_atom": 104}, "notes_on_the_results": {"notes": ["By their coarse meshes of k-points, the list's energies can be several meV off.", "The magnetic order is undecided, since the lowest states are too close to rank with confidence. One of them has a net moment of 0.3 μB per formula unit, and the values are for another. Spins are parallel out to 3.34 Å, and opposed in half of the V–V pairs at 3.77 Å and in none at 4.34 Å. The spins form alternating (110) layers, 1.7 Å apart. Only some starts reach its moments, and DFT often gives such a metal moments that the real one lacks, so this one's may not be real.", "This is the lowest state found from 12 collinear starts. The list's distances and energies, per V, are from rougher runs with fewer k-points, on the structure relaxed from parallel spins. With the two compared states relaxed and with the full k-points, this state lies 3.7 meV per V below parallel spins. The order that is lowest in the list has no final run to set against this one, so the pattern of the opposed spins is in doubt. The list leaves out the state without moments, which lies at +1.6."]}}